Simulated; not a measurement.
{"formula": "Th3PaSe4", "space_group": "I4/mmm", "property": "relaxed structure and formation energy", "method": {"name": "r²SCAN+rVV10", "program": "dft", "known_error": "On compounds of Pa to Cm in our tests, with or without rVV10, it missed over 50 measured formation enthalpies by 0.07 to 0.08 eV per atom and 147 volumes by 2.2% on average. Its competing phases and elements may have used any of our builds. Put on one zero, their energies agreed within 0.13 meV per atom in nine of ten, but about one magnetic run in fifty ended in another state."}, "notes": ["A learned potential took the relaxation's first steps, and DFT finished it. No distortion of lower symmetry was looked for, except any that an order of spins or orbitals brings, so the crystal may be unstable against one.", "The values with spin–orbit coupling rest on a further run, with no atom moved. All the others leave it out. With Pa to Cm we haven't tested the coupling's effect on the formation energy against measurement, and it can differ much between functionals and between programs.", "The hull is built from a list of measured and predicted phases of these elements, in the same method. Most of those were relaxed by a learned potential and then loosely by DFT, which in a few left the potential's cell as it was.", "In our tests the cohesive energies of Th to Cm missed by up to 1 eV per atom.", "The states at the Fermi level are averaged over about 0.1 eV.", "A label such as Th1 counts that element's sites, in the structure's order.", "The formation energy is relative to fcc Th, tetragonal Pa and trigonal Se.", "Our list of phases has no other structure of this formula, so none was compared.", "Few compounds of Pa have been made, so a missing competing phase is likelier than usual.", "Thorium and protactinium have no stable isotopes, so this crystal is radioactive.", "DFT can miss strong correlation in the 5f bands of protactinium, so the real states at the Fermi level may be quite different."], "values": {"formation_energy_eV_per_atom": -1.626, "energy_above_hull_meV_per_atom": 45, "cohesive_energy_eV_per_atom": 6.22, "band_gap_eV": 0.0, "states_at_fermi_level_per_eV_per_atom": 0.86, "unenhanced_sommerfeld_coefficient_mJ_per_K2_per_mol_of_atoms": 2.02, "density_g_per_cm3": 10.18, "volume_Å3_per_atom": 25.34, "magnetic_order": "none", "formation_energy_with_spin_orbit_eV_per_atom": -1.626, "band_gap_with_spin_orbit_eV": 0.0, "states_at_fermi_level_with_spin_orbit_per_eV_per_atom": 0.85, "dimensions_of_bonding": 3, "is_polar": false, "nearest_neighbours_Å": {"Pa–Se": 2.9, "Th–Se": 2.94}, "neighbours": {"Th1": "6 Se (4 at 2.94 and 2 at 2.98 Å) [ThSe₆ octahedron]", "Th2": "6 Se at 2.94 Å [ThSe₆ octahedron]", "Pa": "6 Se (2 at 2.90 and 4 at 2.94 Å) [PaSe₆ octahedron]", "Se1": "4 Th at 2.94 Å and 2 Pa at 2.94 Å", "Se2": "1 Pa at 2.90 Å and 5 Th (4 at 2.94 and 1 at 2.98 Å)"}, "lowest_mixture_of_other_formulas": [{"formula": "Th2Se3", "space_group": "Pnma", "share_of_atoms": 0.625, "formation_energy_eV_per_atom": -1.975, "structure_is_from": "the Materials Project"}, {"formula": "ThSe", "space_group": "P4/nmm", "share_of_atoms": 0.25, "formation_energy_eV_per_atom": -1.748, "structure_is_from": "our own calculations"}, {"formula": "Pa", "share_of_atoms": 0.125}], "energy_above_that_mixture_meV_per_atom": 45}, "structure": {"cell": {"a": 5.875, "c": 11.747}, "sites": [["Th", "2a", 0, 0, 0], ["Th", "4d", 0, 0.5, 0.25], ["Pa", "2b", 0, 0, 0.5], ["Se", "4c", 0, 0.5, 0], ["Se", "4e", 0, 0, 0.2534]], "relaxed_in": "r²SCAN+rVV10", "before_relaxation": {"source": "a calculated one from the Alexandria database", "space_group": "I4/mmm", "cell": {"a": 5.898, "c": 11.806}, "sites": [["Th", "2a", 0, 0, 0], ["Th", "4d", 0, 0.5, 0.25], ["Pa", "2b", 0, 0, 0.5], ["Se", "4c", 0, 0.5, 0], ["Se", "4e", 0, 0, 0.2533]]}}, "notes_on_the_results": {"notes": ["Through its 6 Se, Th1 shares edges with 8 Th and 4 Pa, and corners with 4 Th (Th–Se–Th 180°) and 2 Pa. Through its 6 Se, Th2 shares edges with 8 Th and 4 Pa, and corners with 6 Th (Th–Se–Th 178 to 180°). Through its 6 Se, Pa shares edges with 12 Th, and corners with 2 Th and 4 Pa (Pa–Se–Pa 180°).", "Weak moments appear on a coarse mesh of k-points, but not on the finest."]}, "run_times": {"relaxation_and_ground_state": ["The learned potential PET-MAD, first guess at the structure, which DFT may not use (8 atoms): 17 s on 4 vCPUs (AMD EPYC).", "r²SCAN+rVV10 single point, 10 runs (8 atoms): from 16 s (245 k-points, light settings) to 54 s (5×5×5 k-mesh, spin-polarised, light settings) on 4 vCPUs (Intel Xeon), summing to 4.8 min.", "r²SCAN+rVV10 single point, 7 runs (spin-polarised): from 14 s (8 atoms, 432 k-points) to 54 s (16 atoms, 128 k-points, light settings) on 16 vCPUs, summing to 3.1 min.", "r²SCAN+rVV10 relaxation, 3 runs (8 atoms, 200 k-points, spin-polarised): from 17 s (4 steps) to 57 s (6 steps) on 16 vCPUs (Intel Xeon), summing to 97 s.", "r²SCAN+rVV10 single point with band energies (8 atoms, 245 k-points, bands at 105 k-points): 12 s on 16 vCPUs (Intel Xeon).", "r²SCAN+rVV10 single point with density of states (8 atoms, 5×5×5 k-mesh, 10×10×10 k-mesh for the density of states): 10 s on 16 vCPUs (Intel Xeon).", "r²SCAN+rVV10+SOC single point with density of states (8 atoms, 5×5×5 k-mesh, 10×10×10 k-mesh for the density of states): 26 s on 16 vCPUs (Intel Xeon).", "Together these used 1.8 vCPU-hours."]}}